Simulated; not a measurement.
{"formula": "Nb4CoGa", "space_group": "P4/mcc", "property": "relaxed structure and formation energy", "method": {"name": "r²SCAN", "program": "dft", "known_error": "On alloys and other crystals with few anions or none in our tests, it missed measured formation enthalpies by 0.05 eV per atom and volumes by 1.5% on average. Its competing phases and elements may have used any of our builds. Put on one zero, their energies agreed within 0.13 meV per atom in nine of ten, but about one magnetic run in fifty ended in another state."}, "notes": ["A learned potential took the relaxation's first steps, and DFT finished it. No distortion of lower symmetry was looked for, except any that an order of spins or orbitals brings, so the crystal may be unstable against one.", "The hull is built from a list of measured and predicted phases of these elements, in the same method. Most of those were relaxed by a learned potential and then loosely by DFT, which in a few left the potential's cell as it was.", "In our tests the cohesive energies of 22 transition metals missed by 0.4 eV per atom on average, and a compound carries its elements' errors in proportion.", "The states at the Fermi level are averaged over about 0.1 eV.", "The formation energy is relative to bcc Nb, ferromagnetic fcc Co (lower in r²SCAN than its usual form) and α-Ga.", "Our list of phases has no other structure of this formula, so none was compared.", "r²SCAN puts the magnetic metals Cr, Fe and Co too low in energy beside many of their compounds, so one that has been made can seem unstable, most of all where that element is among its competing phases. In our tests, the formation energies of CoSb, Co₂P, Zr₂Co, HfCo₂, FeGe, FeSi and Cr₃Si lay about 0.1 to 0.2 eV per atom above measured ones, but those of Pt's alloys with Cr or Fe (CrPt₃, FePt, FePt₃ and Fe₃Pt) lay about as far below."], "structure": {"cell": {"a": 6.223, "c": 5.058}, "sites": [["Nb", "8m", 0.145, 0.3314, 0], ["Co", "2a", 0, 0, 0.25], ["Ga", "2c", 0.5, 0.5, 0.25]], "relaxed_in": "r²SCAN", "before_relaxation": {"source": "a calculated one from the Alexandria database", "space_group": "P4/mcc", "cell": {"a": 6.264, "c": 5.084}, "sites": [["Nb", "8m", 0.1447, 0.3316, 0], ["Co", "2a", 0, 0, 0.25], ["Ga", "2c", 0.5, 0.5, 0.25]]}}, "values": {"formation_energy_eV_per_atom": -0.202, "energy_above_hull_meV_per_atom": 32, "cohesive_energy_eV_per_atom": 5.75, "band_gap_eV": 0.0, "states_at_fermi_level_per_eV_per_atom": 0.85, "unenhanced_sommerfeld_coefficient_mJ_per_K2_per_mol_of_atoms": 2.01, "density_g_per_cm3": 8.48, "volume_Å3_per_atom": 16.32, "magnetic_order": "none", "dimensions_of_bonding": 3, "is_polar": false, "nearest_neighbours_Å": {"Co–Co": 2.53, "Ga–Ga": 2.53, "Nb–Co": 2.58}, "neighbours": {"Nb": "2 Co at 2.58 Å, 2 Ga at 2.75 Å and 11 Nb at 2.77 to 3.46 Å", "Co": "2 Co at 2.53 Å and 8 Nb at 2.58 Å", "Ga": "2 Ga at 2.53 Å and 8 Nb at 2.75 Å"}, "lowest_mixture_of_other_formulas": [{"formula": "Nb2Co", "space_group": "I4/mcm", "share_of_atoms": 0.5, "formation_energy_eV_per_atom": -0.094, "structure_is_by_analogy": true}, {"formula": "Nb3Ga2", "space_group": "P4/mbm", "share_of_atoms": 0.417, "formation_energy_eV_per_atom": -0.449, "structure_is_from": "the Materials Project"}, {"formula": "Nb", "share_of_atoms": 0.083}], "energy_above_that_mixture_meV_per_atom": 32}, "notes_on_the_results": {"notes": ["No lower state came from starting with parallel or opposed spins."]}, "run_times": {"relaxation_and_ground_state": ["The learned potential PET-OMat, first guess at the structure, which DFT may not use (12 atoms): 14 s on 4 vCPUs (AMD EPYC).", "r²SCAN single point, 9 runs (12 atoms): from 10 s (160 k-points, light settings) to 31 s (160 k-points, spin-polarised, light settings) on 4 vCPUs (AMD EPYC), summing to 2.8 min.", "r²SCAN single point, 4 runs (24 atoms, spin-polarised, light settings): from 13 s (80 k-points) to 23 s (100 k-points) on 16 vCPUs (AMD EPYC), summing to 75 s.", "r²SCAN relaxation (12 atoms, 180 k-points, 5 steps): 10 s on 16 vCPUs (AMD EPYC).", "r²SCAN single point with band energies (12 atoms, 250 k-points, bands at 115 k-points): 9 s on 16 vCPUs (AMD EPYC).", "Together these used 37 vCPU-minutes."]}}